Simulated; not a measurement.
{"formula": "BiCdS2Cl", "space_group": "Pnma", "property": "phonon spectrum", "method": {"name": "harmonic phonons by finite displacements in r²SCAN", "program": "The DFT code for the forces and phonopy 4.13 for the interpolation, with our own scripts for the force constants and sums", "known_error": "In our tests of r²SCAN on insulators without moments, the highest optical frequency at Γ, without any longitudinal shift, was typically 1.3% from the measured one (91 crystals) and the entropy at 298 K 1.2% (62), with nine in ten within about 6 and 4%, but one soft polar mode was 30% too low."}, "notes": ["The force constants are from frozen waves at 8 distinct wavevectors, on a superlattice that is at least 7 Å across.", "The LO–TO splitting is from Born charges and ε∞ found by perturbation theory with r²SCAN.", "The sums over the modes are given whether or not the crystal survives to each temperature, and leave out anharmonicity and thermal expansion.", "An instability between the calculated wavevectors could be missed, as could a weak one to a uniform strain.", "The Debye temperature is that of a Debye spectrum with the same mean frequency, and can lie far from the usual one, which rests on the sound waves.", "The dispersion's lines are in the reciprocal axes of the conventional cell, and run from Γ up to the wave that doubles the primitive cell. A point with * is interpolated, which is least sure for the lowest branches, and can make a real mode imaginary. At ζ = 0 the longitudinal modes have their shift for that direction. On a superlattice under 10 Å across, a low mode with * can be off by half or more, as one was in our test of HfVGe. Here the interpolation may well make the lowest modes too soft.", "Wavevectors q are in the reciprocal axes of the conventional cell.", "The vibrations are calculated without spin–orbit coupling, which can shift them with such heavy atoms.", "The remaining notes are on the crystal's structure and ground state.", "Without spin–orbit coupling, the gap in r²SCAN of a compound of Pb, Bi or Po can be far wider than the real one, as it is in PbTe and Bi₂Te₃.", "With spin–orbit coupling a gap in r²SCAN is usually too narrow, so it needn't be nearer the real one than the gap without."], "caution": "Some of these results are doubtful; see the notes after them.", "structure": {"cell": {"a": 9.566, "b": 3.991, "c": 12.67}, "sites": [["Bi", "4c", 0.1952, 0.25, 0.0278], ["Cd", "4c", 0.4984, 0.25, 0.7624], ["S", "4c", 0.2538, 0.25, 0.6685], ["S", "4c", 0.447, 0.25, 0.3886], ["Cl", "4c", 0.0701, 0.25, 0.3923]], "relaxed_in": "r²SCAN", "starting_structure": "a measured one from the Crystallography Open Database"}, "values": {"has_imaginary_modes": false, "highest_frequency_cm-1": 315, "optical_frequencies_at_gamma_cm-1": [30, 32, 33, 42, 42, 46, 49, 49, 50, 52, 52, 56, 65, 67, 71, 83, 90, 90, 93, 96, 103, 107, 109, 109, 121, 131, 140, 146, 150, 150, 151, 153, 154, 178, 181, 182, 185, 190, 191, 192, 216, 219, 219, 222, 229, 252, 259, 266, 272, 279, 281, 287, 288, 300, 303, 305, 315], "frequencies_at_zone_boundary_cm-1": {"q = (1/2, 0, 0)": [24, 24, 30, 30, 33, 33, 38, 38, 49, 49, 49, 49, 50, 50, 59, 59, 75, 75, 94, 94, 96, 96, 104, 104, 115, 115, 119, 119, 123, 123, 140, 140, 151, 151, 164, 164, 186, 186, 189, 189, 192, 192, 202, 202, 218, 218, 226, 226, 252, 252, 269, 269, 283, 283, 299, 299, 304, 304, 310, 310], "q = (0, 0, 1/2)": [24, 24, 24, 24, 32, 32, 37, 37, 44, 44, 53, 53, 54, 54, 59, 59, 61, 61, 87, 87, 94, 94, 103, 103, 109, 109, 116, 116, 141, 141, 142, 142, 154, 154, 161, 161, 183, 183, 186, 186, 190, 190, 218, 218, 219, 219, 225, 225, 262, 262, 272, 272, 279, 279, 290, 290, 300, 300, 313, 313], "q = (1/2, 0, 1/2)": [24, 24, 26, 26, 33, 33, 40, 40, 45, 45, 49, 49, 53, 53, 64, 64, 76, 76, 88, 88, 94, 94, 103, 103, 119, 119, 119, 119, 126, 126, 137, 137, 154, 154, 172, 172, 179, 179, 187, 187, 190, 190, 202, 202, 221, 221, 224, 224, 251, 251, 269, 269, 284, 284, 293, 293, 308, 308, 310, 310], "q = (1/2, 1/2, 1/2)": [42, 42, 42, 42, 55, 55, 55, 55, 61, 61, 61, 61, 70, 70, 70, 70, 94, 94, 94, 94, 102, 102, 102, 102, 117, 117, 117, 117, 152, 152, 152, 152, 165, 165, 165, 165, 182, 182, 182, 182, 212, 212, 212, 212, 236, 236, 236, 236, 248, 248, 248, 248, 283, 283, 283, 283, 295, 295, 295, 295], "q = (1/2, 1/2, 0)": [43, 43, 43, 43, 55, 55, 55, 55, 61, 61, 61, 61, 71, 71, 71, 71, 93, 93, 93, 93, 102, 102, 102, 102, 117, 117, 117, 117, 150, 150, 150, 150, 165, 165, 165, 165, 184, 184, 184, 184, 210, 210, 210, 210, 239, 239, 239, 239, 247, 247, 247, 247, 283, 283, 283, 283, 295, 295, 295, 295], "q = (0, 1/2, 0)": [44, 44, 45, 45, 53, 53, 55, 55, 62, 62, 62, 62, 71, 71, 73, 73, 79, 79, 94, 94, 98, 98, 102, 102, 107, 107, 137, 137, 150, 150, 153, 153, 157, 157, 171, 171, 183, 183, 185, 185, 206, 206, 212, 212, 233, 233, 241, 241, 242, 242, 255, 255, 281, 281, 284, 284, 294, 294, 295, 295], "q = (0, 1/2, 1/2)": [45, 45, 45, 45, 52, 52, 57, 57, 60, 60, 63, 63, 68, 68, 71, 71, 86, 86, 96, 96, 98, 98, 102, 102, 105, 105, 133, 133, 150, 150, 158, 158, 160, 160, 169, 169, 170, 170, 189, 189, 210, 210, 214, 214, 229, 229, 240, 240, 247, 247, 251, 251, 280, 280, 287, 287, 292, 292, 296, 296]}, "dispersion_cm-1": {"(ζ, 0, 0)": {"ζ = 0": [0, 0, 0, 30, 32, 33, 42, 42, 46, 49, 49, 50, 52, 52, 56, 67, 68, 71, 83, 90, 91, 96, 103, 107, 108, 109, 109, 121, 131, 140, 146, 150, 150, 151, 153, 178, 179, 181, 182, 185, 190, 191, 192, 219, 219, 219, 222, 229, 252, 266, 266, 272, 281, 287, 288, 300, 303, 305, 306, 315], "ζ = 1/4*": [14, 16, 27, 28, 32, 33, 38, 43, 46, 49, 49, 49, 49, 52, 55, 65, 66, 85, 85, 89, 95, 98, 103, 104, 108, 111, 113, 122, 127, 138, 139, 145, 151, 151, 157, 173, 183, 184, 185, 187, 190, 192, 192, 216, 218, 218, 223, 228, 252, 257, 269, 271, 283, 283, 294, 301, 304, 306, 307, 314], "ζ = 1/2": [24, 24, 30, 30, 33, 33, 38, 38, 49, 49, 49, 49, 50, 50, 59, 59, 75, 75, 94, 94, 96, 96, 104, 104, 115, 115, 119, 119, 123, 123, 140, 140, 151, 151, 164, 164, 186, 186, 189, 189, 192, 192, 202, 202, 218, 218, 226, 226, 252, 252, 269, 269, 283, 283, 299, 299, 304, 304, 310, 310]}, "(0, ζ, 0)": {"ζ = 0": [0, 0, 0, 30, 32, 33, 42, 42, 46, 49, 50, 50, 52, 52, 56, 65, 67, 71, 83, 90, 90, 93, 96, 103, 107, 109, 121, 131, 139, 146, 150, 150, 151, 153, 154, 178, 181, 182, 185, 190, 191, 192, 216, 219, 219, 219, 222, 252, 259, 262, 266, 272, 279, 281, 287, 288, 300, 303, 305, 315], "ζ = 1/4*": [13, 38, 39, 43, 48, 52, 55, 60, 60, 62, 62, 63, 64, 68, 72, 72, 75, 78, 90, 91, 93, 93, 96, 96, 106, 107, 134, 140, 149, 152, 154, 155, 156, 160, 170, 179, 183, 184, 187, 188, 193, 207, 212, 222, 223, 225, 234, 236, 246, 246, 259, 262, 280, 281, 287, 289, 292, 293, 301, 302], "ζ = 1/2": [44, 44, 45, 45, 53, 53, 55, 55, 62, 62, 62, 62, 71, 71, 73, 73, 79, 79, 94, 94, 98, 98, 102, 102, 107, 107, 137, 137, 150, 150, 153, 153, 157, 157, 171, 171, 183, 183, 185, 185, 206, 206, 212, 212, 233, 233, 241, 241, 242, 242, 255, 255, 281, 281, 284, 284, 294, 294, 295, 295]}, "(0, 0, ζ)": {"ζ = 0": [0, 0, 0, 30, 32, 33, 42, 42, 46, 49, 49, 50, 52, 52, 56, 65, 67, 71, 87, 90, 92, 93, 96, 103, 107, 109, 109, 121, 138, 140, 146, 150, 150, 151, 154, 168, 181, 182, 185, 190, 191, 192, 216, 219, 219, 219, 222, 229, 259, 266, 272, 272, 279, 281, 288, 288, 300, 305, 307, 315], "ζ = 1/4*": [12, 13, 20, 29, 32, 32, 36, 43, 45, 47, 50, 52, 52, 53, 58, 61, 65, 67, 87, 89, 93, 93, 100, 103, 107, 109, 111, 120, 139, 140, 144, 146, 152, 154, 156, 165, 182, 183, 185, 189, 190, 191, 217, 218, 219, 221, 221, 228, 260, 265, 272, 272, 279, 280, 289, 289, 300, 302, 310, 314], "ζ = 1/2": [24, 24, 24, 24, 32, 32, 37, 37, 44, 44, 53, 53, 54, 54, 59, 59, 61, 61, 87, 87, 94, 94, 103, 103, 109, 109, 116, 116, 141, 141, 142, 142, 154, 154, 161, 161, 183, 183, 186, 186, 190, 190, 218, 218, 219, 219, 225, 225, 262, 262, 272, 272, 279, 279, 290, 290, 300, 300, 313, 313]}}, "density_of_states": {"bin_width_cm-1": 20, "percent_of_modes": [1, 4, 13, 11, 9, 7, 3, 8, 6, 7, 5, 7, 6, 1, 11, 3]}, "mean_frequency_cm-1": 152, "mean_frequency_by_element_cm-1": {"Bi": 76, "Cd": 92, "S": 227, "Cl": 139}, "debye_temperature_of_the_mean_frequency_K": 292, "widest_gap_cm-1": 7, "branch_groups": [{"branches": 52, "range_cm-1": [0, 272], "kinetic_energy_percent": {"S": 32, "Cl": 23, "Cd": 23, "Bi": 22}}, {"branches": 8, "range_cm-1": [279, 315], "kinetic_energy_percent": {"S": 91}}], "zero_point_energy_meV_per_atom": 28.3, "vibrational_free_energy_meV_per_atom": {"50 K": 27, "100 K": 21, "200 K": -2, "298 K": -37, "600 K": -186, "1000 K": -444}, "vibrational_entropy_J_per_K_mol_atoms": {"50 K": 6.5, "100 K": 15.5, "200 K": 29.2, "298 K": 38.4, "600 K": 55.3, "1000 K": 67.9}, "isochoric_heat_capacity_J_per_K_mol_atoms": {"50 K": 9.5, "100 K": 16.8, "200 K": 22.1, "298 K": 23.6, "600 K": 24.6, "1000 K": 24.8}, "isochoric_specific_heat_at_298_K_J_per_g_K": 0.28, "mean_on_site_force_constant_N_per_m": {"Bi": 108, "Cd": 72, "S": 105, "Cl": 45}, "rms_displacement_along_one_axis_at_298_K_Å": null, "rms_displacement_along_one_axis_at_0_K_Å": null, "rms_displacement_by_axis_at_298_K_Å": null}, "ground_state": {"method": "r²SCAN", "program": "dft", "energy_above_hull_meV_per_atom": 0, "magnetic_order": "none"}, "notes_on_the_results": {"notes": ["No mode is imaginary at the wavevectors that were calculated. Between them the interpolation dips to 22i cm⁻¹ in a few modes, which is probably its own error. Calculated directly at q = (0, 1/6, 0), where it gave 21i, the lowest mode is 26 cm⁻¹.", "The optical frequencies at Γ are without the shift of the longitudinal modes, which takes none above the highest.", "The zone's boundary is listed only where a wave doubles the cell. The softest mode there has 68% of its kinetic energy on Bi and 19% on Cd, and moves the atoms mostly along b. Bi moves furthest.", "The displacements are unsettled and may be far off, and the sums at 50 to 200 K are less sure than the rest, since they rest on the longest waves, which the interpolation makes too soft."]}, "run_times": {"this_property": ["r²SCAN single point (20 atoms, 48 k-points): 30 s on 4 vCPUs (AMD EPYC).", "r²SCAN single point, 90 runs: from 12 s (20 atoms, 48 k-points) to 3.1 min (120 atoms, 8 k-points) on 16 vCPUs (AMD EPYC), summing to 72 min.", "r²SCAN DFPT permittivity and Born charges with their ground state (20 atoms, 40 k-points, further k-points of its own for the field's response): 45 s on 16 vCPUs (AMD EPYC).", "phonopy, phonon spectrum and thermal properties from given force constants (20 atoms): 5 s on 4 vCPUs (AMD EPYC).", "phonopy, phonon density of states from given force constants (20 atoms): 2 s on 4 vCPUs (AMD EPYC).", "phonopy, phonon dispersion from given force constants (20 atoms): 2 s on 4 vCPUs (AMD EPYC).", "Together these used 20 vCPU-hours."]}}